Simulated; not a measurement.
{"formula": "LuTi2Ga4", "space_group": "I4/mmm", "property": "electric field gradients and quadrupole couplings", "method": {"name": "r²SCAN", "program": "dft", "known_error": "In our tests on 74 crystals, none a known magnet or with a U, 83 quadrupole couplings lay typically 10% from the measured ones, but small ones can be far off, and in four salts with nearly degenerate d orbitals Fe's Mössbauer splittings were mostly 1.6 to 3 times too large."}, "notes": ["The gradients are for atoms at rest. Vzz is the tensor's principal value of largest size. A coupling is the size of eQVzz/h, for the isotope's tabulated quadrupole moment Q (Stone, IAEA, INDC(NDS)-0833, 2021).", "Spin–orbit coupling is left out, which can move the gradients at and beside Lu. In our tests it moved some heavy elements' by next to nothing, and Bi's in Bi₂Se₃ by over half.", "The gradients are those of the magnetic state, whose order, uneven filling of the orbitals or slight distortion can give a site a gradient or an asymmetry that the structure's symmetry forbids. Where it makes a site's atoms differ, the largest is given. An NQR line leaves out the hyperfine field of that order, which would split it.", "The remaining notes are on the crystal's structure and ground state.", "r²SCAN can give a metal moments that are too large, or that the real one lacks, and can choose the wrong order."], "caution": "Some of these results are doubtful; see the notes after them.", "structure": {"cell": {"a": 6.615, "c": 5.518}, "sites": [["Lu", "2a", 0, 0, 0], ["Ti", "4d", 0, 0.5, 0.25], ["Ga", "8h", 0.3042, 0.3042, 0]], "relaxed_in": "r²SCAN", "starting_structure": "a calculated one from the Materials Project"}, "values": {"sites": {"Lu": {"Vzz_1e21_V_per_m2": 18.2, "asymmetry": 0.0, "isotope": "175Lu", "quadrupole_coupling_size_MHz": 1532, "highest_NQR_line_MHz": 328}, "Ti": {"Vzz_1e21_V_per_m2": -2.6, "asymmetry": 0.0, "isotope": "49Ti", "quadrupole_coupling_size_MHz": 15.5, "highest_NQR_line_MHz": 3.33}, "Ga": {"Vzz_1e21_V_per_m2": -6.9, "asymmetry": 0.36, "Vzz_axis": "at right angles to c", "isotope": "69Ga", "quadrupole_coupling_size_MHz": 28.5, "highest_NQR_line_MHz": 14.6}}}, "ground_state": {"method": "r²SCAN", "program": "dft", "energy_above_hull_meV_per_atom": 0, "magnetic_order": "antiferromagnetic"}, "notes_on_the_results": {"notes": ["By Löwdin's projections, Ga's p orbital along the axis of Vzz holds 0.88 electrons, and the two across it 0.76 each on average. These counts move charge from anions to cations, so they compare only between sites with like neighbours, and to about 0.03 electron. In our tests an imbalance of under 0.2 electron followed the gradient poorly.", "At Lu and Ti, a coarser mesh of k-points may change the gradient by up to a quarter, or by 0.04 × 10²¹ V/m² where it is small."]}, "run_times": {"this_property": ["r²SCAN single point with electric field gradients, 2 runs (14 atoms, spin-polarised): 52 s (360 k-points) and 78 s (768 k-points) on 16 vCPUs (AMD EPYC).", "r²SCAN single point (14 atoms, 360 k-points, spin-polarised): 49 s on 16 vCPUs (AMD EPYC).", "Together these used 48 vCPU-minutes."]}}